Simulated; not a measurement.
{"formula": "OsB2", "space_group": "Pmmn", "property": "relaxed structure and ground state", "method": {"name": "B3LYP", "program": "dft", "in_general": "The crystal is relaxed with density functional theory in a plane-wave PAW code, using B3LYP, a hybrid functional that was fitted to molecules, with a fifth of exact exchange, with spin. DFT starts from a learned potential's guess (PET-MAD or PET-OMat) where that lies near the starting structure, and from the starting structure too where the guess goes far. A few collinear magnetic orders are tried wherever a moment survives, and the relaxation keeps the starting symmetry unless such an order lowers it. All this is at 0 K, for perfectly ordered crystals, without zero-point energy, spin–orbit coupling, a Hubbard U or long-range dispersion forces. Here r²SCAN relaxes each crystal first and searches its magnetic orders. B3LYP then relaxes it again on a coarser k-mesh, and its energy is corrected to the usual mesh by the change that r²SCAN shows between the two. In HSE06, where we tested it, that leaves an error of about 2 meV per atom in an insulator, and up to 20 in a metal. Where both functionals give a crystal no moments and a gap of over 0.15 eV, and r²SCAN shows that the coarser mesh displaces its structure, that is corrected in the same way."}, "notes": ["B3LYP began from r²SCAN's result, and ran on a coarser k-mesh. Its energy is corrected to the usual mesh by the change that r²SCAN shows between the two, which in a metal leaves it uncertain by 5 to 20 meV per atom."], "structure": {"origin_choice": 2, "cell": {"a": 2.893, "b": 4.707, "c": 4.106}, "sites": [["Os", "2a", 0.25, 0.25, 0.159], ["B", "4e", 0.25, 0.0564, 0.6393]], "relaxed_in": "B3LYP", "starting_structure": "a measured one from the Crystallography Open Database", "before_relaxation": {"space_group": "Pmmn", "origin_choice": 2, "cell": {"a": 2.872, "b": 4.684, "c": 4.076}, "sites": [["Os", "2a", 0.25, 0.25, 0.1535], ["B", "4e", 0.25, 0.058, 0.632]]}}, "values": {"volume_Å3_per_atom": 9.32, "density_g_per_cm3": 12.58, "formation_energy_eV_per_atom": -0.206, "band_gap_eV": 0.0, "magnetic_order": "none"}, "measured": ["Measured at an unlisted temperature: a = 2.872 Å, b = 4.684 Å and c = 4.076 Å (Acta Chemica Scandinavica, 1963; COD 1510804). The relaxed volume is 2.0% larger. In the measured cell, the relaxed fractional coordinates put every atom within 0.04 Å of its measured place."], "notes_on_the_results": {"notes": ["Relaxed OsB₂: space group Pmmn, 6 atoms in the primitive cell, 9.32 Å³ per atom, 12.58 g/cm³", "Neighbours: Os has 8 B (2 at 2.17, 4 at 2.20 and 2 at 2.32 Å) and 6 Os (2 at 2.89 and 4 at 3.06 Å). B has 3 B (1 at 1.82 and 2 at 1.92 Å) and 4 Os (1 at 2.17, 2 at 2.20 and 1 at 2.32 Å).", "Formation energy: −0.206 eV per atom, from hcp Os (space group P6_3/mmc) and α-rhombohedral B (space group R-3m).", "Magnetism: no moments. No lower state with moments came from a search in r²SCAN, or from a start with high spins in B3LYP.", "r²SCAN had relaxed the crystal to 9.15 Å³ per atom.", "Band gap (B3LYP): none, so it is a metal."]}, "run_times": {"this_calculation": ["r²SCAN single point, 7 runs (6 atoms): from 4 s (250 k-points) to 9 s (1,584 k-points) on 4 vCPUs (AMD EPYC), summing to 47 s.", "r²SCAN relaxation (6 atoms, 672 k-points, 7 steps): 12 s on 4 vCPUs (AMD EPYC).", "r²SCAN relaxation (6 atoms, 1,584 k-points, 4 steps): 7 s on 16 vCPUs (AMD EPYC).", "B3LYP single point, 3 runs (6 atoms, 250 k-points): from 19 s to 47 s (spin-polarised) on 16 vCPUs (AMD EPYC), summing to 1.7 min.", "B3LYP relaxation (6 atoms, 250 k-points, 7 steps): 69 s on 16 vCPUs (AMD EPYC).", "Together these used 51 vCPU-minutes."]}}